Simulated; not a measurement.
{"formula": "ZnGeO3", "space_group": "R-3", "property": "lattice thermal conductivity", "of": {"temperature_K": 300}, "method": {"name": "the phonons' Boltzmann equation with three-phonon, four-phonon and isotope scattering, and wave-like tunnelling between branches, on forces from r²SCAN", "program": "The DFT code, phono3py 4.13 and FourPhonon 1.3, with our own scripts for the force constants", "known_error": "In our test of r²SCAN near 300 K on 44 crystals that are bonded in three dimensions, it lay typically 13% above single crystals' measured values and 50% above polycrystals', and one in ten was off by a factor of 2."}, "notes": ["The crystal is taken as perfectly ordered, and any mixing of its elements on one kind of site, as in a solid solution, would usually lower the conductivity, and greatly if their masses differ widely.", "The conductivity is a mean over directions, for the perfect lattice as it is at 0 K, whether or not that survives to this temperature.", "The force constants were fitted to the forces in 142 randomly displaced supercells, with Born charges found by perturbation theory with r²SCAN.", "The strongest bonds set the cubic forces' share, which says little of a loosely held atom.", "The carriers' medians are weighted by the heat that each mode carries, and that of the free path needn't be the product of the other two. These medians follow whichever modes still carry the heat, so more scattering can raise them.", "Branches are counted from the lowest at each wavevector.", "The phonons' mesh has 1,089 wavevectors, and a listed mode's share of the heat is that of all its equivalent wavevectors together. The modes nearest Γ also stand for the longer waves that the mesh misses, so their shares, and those of the lowest frequencies, depend on the mesh.", "Tunnelling between branches is in the conductivity, and is left out of the shares of the heat and of the medians. Tunnelling isn't calculated again for any figure in grains, with one isotope or without four-phonon scattering.", "The grains' walls are taken to scatter every phonon.", "Wavevectors q are in the reciprocal axes of the conventional cell.", "The remaining notes are on the crystal's structure and ground state.", "The gap in r²SCAN is typically 20 to 30% too narrow, by our tests."], "caution": "The crystal's structure or ground state is in some doubt; see the notes after the results.", "structure": {"cell": {"a": 4.966, "c": 13.852}, "sites": [["Zn", "6c", 0, 0, 0.1326], ["Ge", "6c", 0, 0, 0.3437], ["O", "18f", 0.015, 0.3765, 0.9237]], "relaxed_in": "r²SCAN", "starting_structure": "a calculated one from the Materials Project"}, "values": {"conductivity_W_per_m_K": 9.4, "conductivity_by_axis_W_per_m_K": {"a": 11, "b": 11, "c": 7.1}, "isotopically_pure_conductivity_W_per_m_K": 9.6, "conductivity_in_100_nm_grains_W_per_m_K": 6.0, "lattice_thermal_diffusivity_mm2_per_s": 3.0, "isochoric_heat_capacity_MJ_per_m3_K": 3.1, "heat_carriers": {"median_free_path_nm": 44, "median_speed_km_per_s": 3.7, "median_lifetime_ps": 10, "percent_of_heat_capacity_that_carries_half_the_heat": 0.77}, "frequency_below_which_heat_is_carried_cm-1": {"50%": 74, "90%": 208}, "percent_of_heat_by_frequency_cm-1": {"0 to 50": 19, "50 to 100": 50, "100 to 150": 14, "150 to 200": 6, "200 to 250": 4, "250 to 300": 1, "300 to 350": 1, "over 350": 5}, "percent_of_heat_by_branch": {"1": 19, "2": 39, "3": 22, "4": 3, "5": 2, "6": 2, "7 to 30": 13}, "modes_that_carry_the_most_heat": [{"branch": 3, "at": "q = (1/11, 0, 0)", "equivalent_wavevectors": 6, "frequency_cm-1": 54, "speed_km_per_s": 7.6, "lifetime_ps": 36, "percent_of_heat": 8.6}, {"branch": 2, "at": "q = (1/11, 0, 0)", "equivalent_wavevectors": 6, "frequency_cm-1": 29, "speed_km_per_s": 4.1, "lifetime_ps": 81, "percent_of_heat": 5.8}, {"branch": 2, "at": "q = (0, 1/11, 1/3)", "equivalent_wavevectors": 6, "frequency_cm-1": 44, "speed_km_per_s": 4.1, "lifetime_ps": 66, "percent_of_heat": 4.5}, {"branch": 2, "at": "q = (1/11, 0, 1/3)", "equivalent_wavevectors": 6, "frequency_cm-1": 44, "speed_km_per_s": 4.1, "lifetime_ps": 58, "percent_of_heat": 4.0}, {"branch": 3, "at": "q = (0, 0, 1/3)", "equivalent_wavevectors": 2, "frequency_cm-1": 53, "speed_km_per_s": 6.5, "lifetime_ps": 30, "percent_of_heat": 2.4}, {"branch": 3, "at": "q = (1/11, 0, 1/3)", "equivalent_wavevectors": 6, "frequency_cm-1": 68, "speed_km_per_s": 6.4, "lifetime_ps": 11, "percent_of_heat": 1.9}, {"branch": 3, "at": "q = (1/11, 1/11, 0)", "equivalent_wavevectors": 6, "frequency_cm-1": 92, "speed_km_per_s": 6.9, "lifetime_ps": 10, "percent_of_heat": 1.7}, {"branch": 2, "at": "q = (1/11, 1/11, 0)", "equivalent_wavevectors": 6, "frequency_cm-1": 50, "speed_km_per_s": 4.0, "lifetime_ps": 30, "percent_of_heat": 1.6}], "heat_capacity_weighted_anharmonic_linewidth_percent_of_frequency": 1.8, "cubic_forces_at_classical_thermal_displacements_percent_of_harmonic": 12, "four_phonon_percent_of_heat_carrying_phonons_scattering": 11, "tunnelling_percent_of_conductivity": 4}, "ground_state": {"method": "r²SCAN", "program": "dft", "energy_above_hull_meV_per_atom": 16, "magnetic_order": "none"}, "notes_on_the_results": {"notes": ["The conductivity would be 13% higher without four-phonon scattering, and 1% lower in the relaxation-time approximation.", "Our own correction for the longest sound waves, which phono3py's mesh samples poorly, gives 13% of the conductivity.", "A separate calculation of its harmonic spectrum, by frozen waves, found no imaginary mode at its own wavevectors.", "The remaining notes are on the crystal's structure and ground state.", "Learned potentials relaxed some other structures of this formula and put them higher, and DFT didn't calculate them, so one may still be lower."]}, "run_times": {"this_property": ["Drawing of randomly displaced supercells: 1 s on 4 vCPUs (AMD EPYC).", "r²SCAN single point, 124 runs: from 9 s (30 atoms, 12 k-points) to 19 s (40 atoms, 12 k-points) on 4 vCPUs (AMD EPYC), summing to 30 min.", "r²SCAN single point, 22 runs (50 atoms, 12 k-points): 6 to 10 s each on 16 vCPUs, summing to 2.9 min.", "r²SCAN DFPT permittivity and Born charges with their ground state (10 atoms, 98 k-points, 98-point k-mesh for the density and further k-points of its own for the field's response): 6 s on 16 vCPUs (AMD EPYC).", "phono3py and FourPhonon, phonon Boltzmann transport with three-phonon scattering and randomly sampled four-phonon processes, after a fit of force constants to given forces (10 atoms, 1,089 three-phonon q-points): 3.4 min on 16 vCPUs (AMD EPYC).", "Together these used 3.7 vCPU-hours."]}}